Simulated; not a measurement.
{"formula": "BiZrO4", "space_group": "P-1", "property": "large polarons", "method": {"name": "r²SCAN, by Fröhlich's model and Feynman's solution of it, from the band masses, the Born charges and the vibrations at Γ", "program": "dft", "known_error": "In our tests on six simple semiconductors and halides, the electrons' coupling lay within 20% of the value that follows from measurements in five (listed by Devreese, arXiv:cond-mat/0004497) and was half of it in CuCl (whose measured phonon we took from memory), and holes, edges of d or f bands and compounds of Pb, Bi or Po weren't tested."}, "notes": ["Spin–orbit coupling is left out. Where an edge is made of the levels of Bi, other than s levels, it can change that carrier's mass severalfold, and the other values change with the mass.", "Masses are in electron masses, at the polar phonons' energy from each band edge, and α is the Fröhlich coupling. The model leaves out short-range forces, which can trap a carrier whatever its α.", "Here k is in the reciprocal vectors of the cell that is given.", "The remaining notes are on the crystal's structure and ground state.", "The gap in r²SCAN is typically 20 to 30% too narrow, by our tests."], "caution": "Some of these results are doubtful; see the notes after them.", "values": {"electron_frohlich_coupling": 2.24, "electron_polaron_binding_meV": 147, "electron_polaron_mass_m_e": 1.7, "hole_frohlich_coupling": 3.29, "hole_polaron_binding_meV": 220, "hole_polaron_mass_m_e": 5.0, "mean_longitudinal_polar_phonon_meV": 64}, "structure": {"cell": {"a": 5.372, "b": 7.734, "c": 7.728, "alpha": 95.27, "beta": 88.66, "gamma": 94.99}, "sites": [["Bi", "2i", 0.2242, 0.3334, 0.1807], ["Bi", "2i", 0.2492, 0.8669, 0.1423], ["Zr", "2i", 0.2647, 0.3551, 0.6748], ["Zr", "2i", 0.3023, 0.8412, 0.6083], ["O", "2i", -0.0032, 0.0981, 0.2158], ["O", "2i", 0.0595, 0.7931, 0.4032], ["O", "2i", 0.1145, 0.3084, 0.9236], ["O", "2i", 0.1038, 0.5868, 0.6895], ["O", "2i", 0.4447, 0.1005, 0.6409], ["O", "2i", 0.4191, 0.3391, 0.426], ["O", "2i", 0.4048, 0.5802, 0.1799], ["O", "2i", 0.4972, 0.8377, 0.8648]], "relaxed_in": "r²SCAN", "starting_structure": "a calculated one from the Materials Project"}, "ground_state": {"method": "r²SCAN", "program": "dft", "energy_above_hull_meV_per_atom": 44, "magnetic_order": "none"}, "notes_on_the_results": {"notes": ["ε∞ is 5.70 and ε₀ is 29.4, and 1/ε∞ − 1/ε₀, as a mean over directions, is 0.141. The longitudinal polar modes that screen most lie between 34 and 86 meV.", "Electrons, at the zone-boundary point k = (0, 0.5, 0): the conductivity mass is 1.1, and α uses ⟨√m⟩² = 1.1. Summed over the polar modes, α is 2.24, and with a mean phonon of 64 meV the length √(ħ/2mω) is 7.3 Å. The polaron is bound by 147 meV, and its mass is 1.7.", "Holes, at the zone-boundary point k = (0, 0.5, 0): the conductivity mass is 2.3, and α uses ⟨√m⟩² = 2.4. Summed over the polar modes, α is 3.29, and with a mean phonon of 64 meV the length √(ħ/2mω) is 5.0 Å. The polaron is bound by 220 meV, and its mass is 5.0. So heavy a carrier, with so short a length, may really be a small polaron, which this model doesn't describe. Another valley at a point near k = (0.4, 0.14, 0.2), 0.05 eV further from the gap, is left out.", "With so narrow a calculated gap, ε∞ and a light band's mass can be far off, and the polarons' values with them.", "The remaining notes are on the crystal's structure and ground state.", "The crystal's relaxation moved far from the starting structure.", "Learned potentials relaxed some other structures of this formula and put them higher, and DFT didn't calculate them, so one may still be lower."]}, "run_times": {"this_property": ["r²SCAN DFPT Γ-point phonons, permittivity and Born charges with their ground state (24 atoms, 72 k-points, further k-points of its own for the field's response): 9 s on one H100 GPU.", "r²SCAN single point with band energies, 3 runs (24 atoms, 36 k-points): from 46 s (bands at 45 k-points) to 90 s (bands at 189 k-points) on 4 vCPUs (Intel Xeon), summing to 3.0 min.", "r²SCAN single point with band energies (24 atoms, 36 k-points, bands at 45 k-points): 12 s on 16 vCPUs (Intel Xeon).", "Together these used 15 vCPU-minutes and 9 s of an H100."]}}